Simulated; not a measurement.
{"series": "HBr splitting across the bonds of silicon-rich hydrogenated amorphous silicon nitride (SiN:H) with 13% H", "what_changes": "the bond", "about": "These values are gathered from the members' own records, and the series may have further members that aren't given here. A pair of members is compared in the methods that have both. The methods disagree on it if two put it in opposite orders, each by more than any stated margin, and it's otherwise too close to tell if one is within that margin. Signs are counted likewise. A percentage is null where the mean size is within the margin. Agreement between methods doesn't show that they're right.", "quantities": [{"quantity": "the lowest top over the free gas, in eV", "methods_and_checks": ["Plane-wave PAW DFT in VASP 6.6.1, at Γ, in periodic amorphous cells with no surface, which a learned potential quenched or annealed and DFT relaxed. The learned potential PET-MAD searched the bonds, and r²SCAN+rVV10 repeated a few. The other methods are single points at its structures. A molecule H–Y splits across a bond M–X, to give M–Y and X–H. It reacts, with no second one to help it, and energies have no zero-point term. A top is a path's highest saddle, and its barrier counts from the lowest minimum found before it, inside the film. A lowest value is among the few bonds that DFT repeated, and a typical one is a mean over about three near the potential's median. Energies over the free gas include the strain of making room in a cell of fixed volume, which a surface would spare, and which can outweigh the bonds' own energies in a dense film or for a large molecule. At a metal, Y usually ends among several cations, of which M is only one and needn't be the nearest, so a film's different bonds can give much the same products. In a silicate X may have no second Si, so that the reaction there cuts no bridge between two Si. These reactions missed our thin check against measurements: the lowest energies of reaction were about 1.1 eV (530%) too low, the measured ones lay between our lowest and typical ones, and one of three orders was wrong. In small molecules all four functionals put such tops about 0.2 eV (15%) under CCSD(T)'s, so their agreement doesn't bound the error. A typical value is also unsure by about 0.2 eV (11 to 27%), from the choice of bonds. In films with a metal, a harder search moved values by up to 0.4 eV (about half their size), and a large molecule's typical ones by far more."], "members": [{"member": "Si–H", "note": "Of the 5 bonds studied, the molecule splits at another bond first at 1 and gives its H to M first at 1.", "r²SCAN+rVV10": -0.03, "r²SCAN": 0.35, "rev-vdW-DF2": -0.12, "PBE0-D3(BJ)": -0.09}, {"member": "Si–N", "note": "Of the 5 bonds studied, the molecule falls apart with no barrier once it's put there at 2. The lowest start with no barrier lies about 0.5 eV over the free gas, in r²SCAN+rVV10. M and X stay bonded.", "r²SCAN+rVV10": -0.3, "r²SCAN": 0.1, "rev-vdW-DF2": -0.28, "PBE0-D3(BJ)": -0.41}], "agreement": {"margin": 0.1, "all methods": {"on_each_member's_sign": {"agree": 0, "disagree": 1, "too_close_to_tell": 1}, "on_each_pair's_order": {"agree": 1, "disagree": 0}}, "r²SCAN against r²SCAN+rVV10": {"on_each_member's_sign": {"agree": 0, "disagree": 0, "too_close_to_tell": 2}, "on_each_pair's_order": {"agree": 1, "disagree": 0}, "mean_difference": 0.39, "mean_absolute_difference_as_percent_of_the_mean_size": 236.4, "mean_absolute_difference_in_changes_between_members_as_percent_of_their_mean_size": 7.4}, "rev-vdW-DF2 against r²SCAN+rVV10": {"on_each_member's_sign": {"agree": 1, "disagree": 0, "too_close_to_tell": 1}, "on_each_pair's_order": {"agree": 1, "disagree": 0}, "mean_difference": -0.035, "mean_absolute_difference_as_percent_of_the_mean_size": 33.3, "mean_absolute_difference_in_changes_between_members_as_percent_of_their_mean_size": 40.7}, "PBE0-D3(BJ) against r²SCAN+rVV10": {"on_each_member's_sign": {"agree": 1, "disagree": 0, "too_close_to_tell": 1}, "on_each_pair's_order": {"agree": 1, "disagree": 0}, "mean_difference": -0.085, "mean_absolute_difference_as_percent_of_the_mean_size": 51.5, "mean_absolute_difference_in_changes_between_members_as_percent_of_their_mean_size": 18.5}}}, {"quantity": "the barrier at the bond with the lowest top, in eV", "methods_and_checks": ["Plane-wave PAW DFT in VASP 6.6.1, at Γ, in periodic amorphous cells with no surface, which a learned potential quenched or annealed and DFT relaxed. The learned potential PET-MAD searched the bonds, and r²SCAN+rVV10 repeated a few. The other methods are single points at its structures. A molecule H–Y splits across a bond M–X, to give M–Y and X–H. It reacts, with no second one to help it, and energies have no zero-point term. A top is a path's highest saddle, and its barrier counts from the lowest minimum found before it, inside the film. A lowest value is among the few bonds that DFT repeated, and a typical one is a mean over about three near the potential's median. Energies over the free gas include the strain of making room in a cell of fixed volume, which a surface would spare, and which can outweigh the bonds' own energies in a dense film or for a large molecule. At a metal, Y usually ends among several cations, of which M is only one and needn't be the nearest, so a film's different bonds can give much the same products. In a silicate X may have no second Si, so that the reaction there cuts no bridge between two Si. These reactions missed our thin check against measurements: the lowest energies of reaction were about 1.1 eV (530%) too low, the measured ones lay between our lowest and typical ones, and one of three orders was wrong. In small molecules all four functionals put such tops about 0.2 eV (15%) under CCSD(T)'s, so their agreement doesn't bound the error. A typical value is also unsure by about 0.2 eV (11 to 27%), from the choice of bonds. In films with a metal, a harder search moved values by up to 0.4 eV (about half their size), and a large molecule's typical ones by far more."], "members": [{"member": "Si–H", "note": "Of the 5 bonds studied, the molecule splits at another bond first at 1 and gives its H to M first at 1.", "r²SCAN+rVV10": 0.39, "r²SCAN": 0.42, "rev-vdW-DF2": 0.28, "PBE0-D3(BJ)": 0.43}, {"member": "Si–N", "note": "Of the 5 bonds studied, the molecule falls apart with no barrier once it's put there at 2. M and X stay bonded.", "r²SCAN+rVV10": 0.06, "r²SCAN": 0.06, "rev-vdW-DF2": 0.05, "PBE0-D3(BJ)": 0.09}], "agreement": {"margin": 0.1, "all methods": {"on_each_member's_sign": {"agree": 1, "disagree": 0, "too_close_to_tell": 1}, "on_each_pair's_order": {"agree": 1, "disagree": 0}}, "r²SCAN against r²SCAN+rVV10": {"on_each_member's_sign": {"agree": 1, "disagree": 0, "too_close_to_tell": 1}, "on_each_pair's_order": {"agree": 1, "disagree": 0}, "mean_difference": 0.015, "mean_absolute_difference_as_percent_of_the_mean_size": 6.7, "mean_absolute_difference_in_changes_between_members_as_percent_of_their_mean_size": 9.1}, "rev-vdW-DF2 against r²SCAN+rVV10": {"on_each_member's_sign": {"agree": 1, "disagree": 0, "too_close_to_tell": 1}, "on_each_pair's_order": {"agree": 1, "disagree": 0}, "mean_difference": -0.06, "mean_absolute_difference_as_percent_of_the_mean_size": 26.7, "mean_absolute_difference_in_changes_between_members_as_percent_of_their_mean_size": 30.3}, "PBE0-D3(BJ) against r²SCAN+rVV10": {"on_each_member's_sign": {"agree": 1, "disagree": 0, "too_close_to_tell": 1}, "on_each_pair's_order": {"agree": 1, "disagree": 0}, "mean_difference": 0.035, "mean_absolute_difference_as_percent_of_the_mean_size": 15.6, "mean_absolute_difference_in_changes_between_members_as_percent_of_their_mean_size": 3.0}}}, {"quantity": "the lowest energy of reaction, in eV", "methods_and_checks": ["Plane-wave PAW DFT in VASP 6.6.1, at Γ, in periodic amorphous cells with no surface, which a learned potential quenched or annealed and DFT relaxed. The learned potential PET-MAD searched the bonds, and r²SCAN+rVV10 repeated a few. The other methods are single points at its structures. A molecule H–Y splits across a bond M–X, to give M–Y and X–H. It reacts, with no second one to help it, and energies have no zero-point term. A top is a path's highest saddle, and its barrier counts from the lowest minimum found before it, inside the film. A lowest value is among the few bonds that DFT repeated, and a typical one is a mean over about three near the potential's median. Energies over the free gas include the strain of making room in a cell of fixed volume, which a surface would spare, and which can outweigh the bonds' own energies in a dense film or for a large molecule. At a metal, Y usually ends among several cations, of which M is only one and needn't be the nearest, so a film's different bonds can give much the same products. In a silicate X may have no second Si, so that the reaction there cuts no bridge between two Si. These reactions missed our thin check against measurements: the lowest energies of reaction were about 1.1 eV (530%) too low, the measured ones lay between our lowest and typical ones, and one of three orders was wrong. In small molecules all four functionals put such tops about 0.2 eV (15%) under CCSD(T)'s, so their agreement doesn't bound the error. A typical value is also unsure by about 0.2 eV (11 to 27%), from the choice of bonds. In films with a metal, a harder search moved values by up to 0.4 eV (about half their size), and a large molecule's typical ones by far more."], "members": [{"member": "Si–H", "r²SCAN+rVV10": -1.38, "r²SCAN": -1.12, "rev-vdW-DF2": -1.39, "PBE0-D3(BJ)": -1.4}, {"member": "Si–N", "note": "M and X stay bonded.", "r²SCAN+rVV10": -0.71, "r²SCAN": -0.32, "rev-vdW-DF2": -0.68, "PBE0-D3(BJ)": -0.89}], "agreement": {"margin": 0.1, "all methods": {"on_each_member's_sign": {"agree": 2, "disagree": 0}, "on_each_pair's_order": {"agree": 1, "disagree": 0}}, "r²SCAN against r²SCAN+rVV10": {"on_each_member's_sign": {"agree": 2, "disagree": 0}, "on_each_pair's_order": {"agree": 1, "disagree": 0}, "mean_difference": 0.325, "mean_absolute_difference_as_percent_of_the_mean_size": 31.1, "mean_absolute_difference_in_changes_between_members_as_percent_of_their_mean_size": 19.4}, "rev-vdW-DF2 against r²SCAN+rVV10": {"on_each_member's_sign": {"agree": 2, "disagree": 0}, "on_each_pair's_order": {"agree": 1, "disagree": 0}, "mean_difference": 0.01, "mean_absolute_difference_as_percent_of_the_mean_size": 1.9, "mean_absolute_difference_in_changes_between_members_as_percent_of_their_mean_size": 6.0}, "PBE0-D3(BJ) against r²SCAN+rVV10": {"on_each_member's_sign": {"agree": 2, "disagree": 0}, "on_each_pair's_order": {"agree": 1, "disagree": 0}, "mean_difference": -0.1, "mean_absolute_difference_as_percent_of_the_mean_size": 9.6, "mean_absolute_difference_in_changes_between_members_as_percent_of_their_mean_size": 23.9}}}, {"quantity": "a typical energy of reaction, in eV", "methods_and_checks": ["Plane-wave PAW DFT in VASP 6.6.1, at Γ, in periodic amorphous cells with no surface, which a learned potential quenched or annealed and DFT relaxed. The learned potential PET-MAD searched the bonds, and r²SCAN+rVV10 repeated a few. The other methods are single points at its structures. A molecule H–Y splits across a bond M–X, to give M–Y and X–H. It reacts, with no second one to help it, and energies have no zero-point term. A top is a path's highest saddle, and its barrier counts from the lowest minimum found before it, inside the film. A lowest value is among the few bonds that DFT repeated, and a typical one is a mean over about three near the potential's median. Energies over the free gas include the strain of making room in a cell of fixed volume, which a surface would spare, and which can outweigh the bonds' own energies in a dense film or for a large molecule. At a metal, Y usually ends among several cations, of which M is only one and needn't be the nearest, so a film's different bonds can give much the same products. In a silicate X may have no second Si, so that the reaction there cuts no bridge between two Si. These reactions missed our thin check against measurements: the lowest energies of reaction were about 1.1 eV (530%) too low, the measured ones lay between our lowest and typical ones, and one of three orders was wrong. In small molecules all four functionals put such tops about 0.2 eV (15%) under CCSD(T)'s, so their agreement doesn't bound the error. A typical value is also unsure by about 0.2 eV (11 to 27%), from the choice of bonds. In films with a metal, a harder search moved values by up to 0.4 eV (about half their size), and a large molecule's typical ones by far more."], "members": [{"member": "Si–H", "note": "It's over 3 bonds.", "r²SCAN+rVV10": -0.46, "r²SCAN": -0.18, "rev-vdW-DF2": -0.43, "PBE0-D3(BJ)": -0.61}, {"member": "Si–N", "note": "It's over 3 bonds. The potential found a path of this reaction's own at only 5 of 24 random bonds. M and X stay bonded at 2 of them.", "r²SCAN+rVV10": 0.14, "r²SCAN": 0.55, "rev-vdW-DF2": 0.15, "PBE0-D3(BJ)": -0.18}], "agreement": {"margin": 0.1, "all methods": {"on_each_member's_sign": {"agree": 1, "disagree": 1}, "on_each_pair's_order": {"agree": 1, "disagree": 0}}, "r²SCAN against r²SCAN+rVV10": {"on_each_member's_sign": {"agree": 2, "disagree": 0}, "on_each_pair's_order": {"agree": 1, "disagree": 0}, "mean_difference": 0.345, "mean_absolute_difference_as_percent_of_the_mean_size": 115.0, "mean_absolute_difference_in_changes_between_members_as_percent_of_their_mean_size": 21.7}, "rev-vdW-DF2 against r²SCAN+rVV10": {"on_each_member's_sign": {"agree": 2, "disagree": 0}, "on_each_pair's_order": {"agree": 1, "disagree": 0}, "mean_difference": 0.02, "mean_absolute_difference_as_percent_of_the_mean_size": 6.7, "mean_absolute_difference_in_changes_between_members_as_percent_of_their_mean_size": 3.3}, "PBE0-D3(BJ) against r²SCAN+rVV10": {"on_each_member's_sign": {"agree": 1, "disagree": 1}, "on_each_pair's_order": {"agree": 1, "disagree": 0}, "mean_difference": -0.235, "mean_absolute_difference_as_percent_of_the_mean_size": 78.3, "mean_absolute_difference_in_changes_between_members_as_percent_of_their_mean_size": 28.3}}}]}